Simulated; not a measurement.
{"formula": "MgCr3Am4O12", "space_group": "P-1", "property": "orbital make-up of the electronic states", "method": {"name": "r²SCAN+U (U = 1 eV on Cr), with Löwdin's projections of the states", "program": "our DFT code", "known_error": "In our tests on eleven compounds of Cr to Ni, VASP's U, which acts on other orbitals than our DFT code's, gave the d states 1 to 9 points more of the valence edge, in one made the lowest empty state another band's, and moved the d states' centre up by up to 0.4 eV and the anion's p down by up to 0.6 in the five where those were compared, while another choice of orbitals often changes a share by 10 to 60% of itself."}, "notes": ["Our DFT code projects the states on free atoms' orbitals, made orthogonal by Löwdin's method, and our own script averages over energy, so counts and shares are approximate.", "A shell's centre is the mean energy of the middle 80% of its filled states, over all its element's atoms, and its marks are the means around their 10% and 90% points. Its count includes its share of the bonds, so a formally empty shell has one too.", "What a shell has below the lowest energy that is counted, as in the 2s bands of N, O and F, is left out, so its count can be short.", "Energies are from the Fermi level, and states are counted down to −12 eV. A shell may have gaps between its marks, so its centre is a mean and needn't be a level. Weight in a distant band can pull a mark far out, and the centre too.", "The U lowers the filled states of the shell that it acts on and raises the empty ones, so these figures depend on its size.", "In reality the 5f states of Am are much changed by spin–orbit coupling and by correlation, which are left out, so their figures are only a rough guide.", "Densities of states are of both spins, and are converged to about 5%, except beside narrow peaks and in dips. Those at the Fermi level are averaged over about 0.1 eV, so beside a steep edge they take in its tail.", "The rest of the states lies in shells that aren't named, such as most elements' outer s, or in no orbital, as between the atoms. Most metals' empty p shells aren't projected on, so their neighbours' counts and shares take in part of that weight.", "The d shell of Am is wide enough to take in part of the neighbours' states, so its weight in the filled states and at the Fermi level can be too high.", "The remaining notes are on the crystal's structure and ground state.", "Nearly all the compounds of Am from which the hull is built are copies of like elements' compounds, so a missing competing phase is likelier than usual.", "A partly filled 5f shell has several states in r²SCAN, and a calculation can end in one that is up to 0.1 eV per atom above the lowest, with another gap and another ranking of the magnetic orders. In our tests against measurement, r²SCAN bound trivalent americium too weakly, by about 0.8 eV for each Am atom, and tetravalent by 0.4. So it can make americium divalent where it really isn't.", "The ground state's moments on americium are the spins alone, without the orbital moments that spin–orbit coupling brings. In trivalent americium, the usual kind, the orbital moment cancels the spin, so americium may really have no moment.", "r²SCAN puts the filled 5f levels of americium too high and the empty ones too low, which can close a gap, and then makes its magnetic order unreliable.", "r²SCAN+U can choose the wrong magnetic order, or give one to a crystal that really has none."], "caution": "The crystal's structure or ground state is in some doubt; see the notes after the results.", "values": {"filled_shells": {"Cr 3d": {"electrons_per_atom": 4.1, "centre_eV": -3.09, "lower_mark_eV": -5.8, "upper_mark_eV": -0.9}, "Am 6d": {"electrons_per_atom": 1.2, "centre_eV": -4.57, "lower_mark_eV": -6.1, "upper_mark_eV": -2.1}, "Am 5f": {"electrons_per_atom": 6.2, "centre_eV": -1.0, "lower_mark_eV": -2.8, "upper_mark_eV": -0.3}, "O 2p": {"electrons_per_atom": 4.9, "centre_eV": -3.99, "lower_mark_eV": -5.8, "upper_mark_eV": -2.1}}, "states_at_the_fermi_level_per_eV_per_atom": 0.3, "mean_states_per_eV_per_atom_in_ranges_from_the_fermi_level": {"−1.5 to 0 eV": 1.01, "−0.3 to 0 eV": 0.57, "0 to 0.3 eV": 0.17, "0 to 1.5 eV": 0.17}, "shares_at_the_fermi_level_percent": {"Am 5f": 69, "O 2p": 20, "Cr 3d": 7, "Am 6d": 2, "the rest": 2}, "states_at_the_fermi_level_per_eV_per_atom_of_its_element": {"Cr 3d": 0.15, "Am 6d": 0.029, "Am 5f": 1.04, "O 2p": 0.099}}, "structure": {"cell": {"a": 5.418, "b": 5.474, "c": 7.707, "alpha": 90.16, "beta": 89.98, "gamma": 90.04}, "sites": [["Mg", "1a", 0, 0, 0], ["Cr", "1b", 0, 0, 0.5], ["Cr", "1e", 0.5, 0.5, 0], ["Cr", "1h", 0.5, 0.5, 0.5], ["Am", "2i", 0.002, 0.4625, 0.7533], ["Am", "2i", 0.502, 0.966, 0.7531], ["O", "2i", 0.0745, 0.977, 0.2542], ["O", "2i", 0.1916, 0.6923, 0.5356], ["O", "2i", 0.1913, 0.6791, 0.9674], ["O", "2i", 0.3078, 0.1928, 0.5363], ["O", "2i", 0.3208, 0.1914, 0.9681], ["O", "2i", 0.4271, 0.4793, 0.2504]], "relaxed_in": "r²SCAN+U (U = 1 eV on Cr)", "starting_structure": "a guess, made by putting other elements into another crystal's structure, with its cell estimated from like compounds, by learned potentials and a fit to DFT's volumes"}, "ground_state": {"method": "r²SCAN+U", "program": "our DFT code", "energy_above_hull_meV_per_atom": 25, "magnetic_order": "ferrimagnetic"}, "notes_on_the_results": {"notes": ["Within 1.5 eV of the Fermi level the density of states, per eV and atom and averaged over about 0.1 eV, is highest (1.78) at −1.10 eV. It stays above half of that from −1.43 to −0.83 eV. Within 1.5 eV of the Fermi level it is lowest (0.000) at +1.45 eV.", "The remaining notes are on the crystal's structure and ground state.", "The electrons with a U may settle in several states, and this is the lowest that a search found in this cell.", "The crystal comes out as a metal with its U, which suits insulators: a U favours moments, and an order of charges or orbitals that would open a gap can be missed.", "Spin–orbit coupling takes the ground state's density of states at the Fermi level from 0.30 to 0.50 per eV per atom. So large a change may come from a sharp peak, and is then unreliable."]}, "run_times": {"this_property": ["Our DFT code, r²SCAN+U single point with density of states (20 atoms, 245 k-points, 1,296-point k-mesh for the density of states, spin-polarised): 2.7 min on 16 vCPUs (AMD EPYC)."]}}